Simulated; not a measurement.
{"formula": "Ti2CuBi3", "space_group": "P-4m2", "property": "magnetic moments under pressure", "method": {"name": "r²SCAN, from cells of slightly less and more volume with the shape and atoms relaxed, at 0 K", "program": "dft", "known_error": "In our tests of r²SCAN on three strongly magnetic metals, the net moment's fall with pressure was within 12% of the measured one in two of them, but three times too small in YFe₂, and in 29 crystals whose d ln m/d ln V was 1 or more, another meta-GGA found no magnetic order in half, and typically differed by a factor of two in the rest."}, "notes": ["The values leave out spin–orbit coupling."], "caution": "The crystal's structure or ground state is in some doubt; see the notes after the results.", "values": {"log_moment_slope_with_log_volume": 3.32, "hydrostatic_bulk_modulus_GPa": 84.8}, "structure": {"cell": {"a": 3.91, "c": 8.504}, "sites": [["Ti", "2g", 0, 0.5, 0.2605], ["Cu", "1a", 0, 0, 0], ["Bi", "1b", 0.5, 0.5, 0], ["Bi", "2g", 0, 0.5, 0.6296]], "relaxed_in": "r²SCAN", "starting_structure": "a guess, made by putting other elements into a known structure and scaling its cell"}, "ground_state": {"method": "r²SCAN", "program": "dft", "energy_above_hull_meV_per_atom": 124, "magnetic_order": "ferromagnetic", "kind_of_order_is_decided_in_this_method": false}, "notes_on_the_results": {"notes": ["With 2% less and more volume (steps of 0.02 in ln V), and the shape and atoms relaxed, in the same magnetic order, the pressure changes by +1.78 and −1.61 GPa, which is a bulk modulus of 84.8 GPa. Each 1% of volume changes a by 0.31% and c by 0.39%.", "The integral of the spin density's size, which is 0.17 μB per atom, changes by −5.95% when squeezed and by +7.32% when stretched, so d ln m/d ln V is 3.32. The net moment changes by −0.041 and +0.052 μB per formula unit.", "The remaining notes are on the crystal's structure and ground state.", "The magnetic order is undecided, since the lowest states are too close to rank with confidence. DFT often gives a metal weak moments that the real one lacks, so this one's may not be real."]}, "run_times": {"this_property": ["r²SCAN relaxation in a fixed cell, 5 runs (6 atoms, 648 k-points, spin-polarised): from 12 s (1 step) to 45 s (3 steps) on 16 vCPUs, summing to 2.3 min."]}}